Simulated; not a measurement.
{"step": "O–H → H on another O, sought towards the channel's middle, in a cell of charge +1", "site": "one of the stack's own O atoms", "place": "1.9 Å into the amorphous Al₂O₃ from interface 2, bixbyite In₂O₃(001) over amorphous Al₂O₃", "stack": "amorphous Al₂O₃ on bixbyite In₂O₃(001)", "series": ["a proton's hop in amorphous Al₂O₃, towards the channel's middle, in a stack of amorphous Al₂O₃ on bixbyite In₂O₃(001), by its depth at interface 2, bixbyite In₂O₃(001) over amorphous Al₂O₃"], "model": "The clean cell has 230 atoms and is 10.2 × 10.2 Å in the plane. It repeats 15 Å of bixbyite In₂O₃ and 12 Å of amorphous Al₂O₃, with no vacuum. The periodic stack has 15 Å of bixbyite In₂O₃(001), at its own lattice, and 12 Å of amorphous Al₂O₃, with two abrupt interfaces and no hydrogen. The glass was melted and quenched between the crystal's faces, with springs to keep the crystal whole, on the learned potential NEP89, and then annealed on the learned potential PET-MAD, while a restraint kept the layers from polarising along the normal. This one was chosen from 8 that r²SCAN relaxed, by their energies, gaps, built-in fields and odd coordinations. r²SCAN aged it by keeping whichever of 140 local disturbances lowered it, and relaxed its atoms and its period. It is one model of many possible local structures. The disorder of so small a cell leaves a built-in field of about 0.5 V/nm in the film, in HSE06, which shifts its levels with depth.", "method": "Plane-wave PAW DFT in our DFT code, with waves that fade out about a cutoff of 510 eV and end at 561, the one k-point (¼, ¼, ¼) and 0.01 eV of Gaussian smearing. A model of springs sketched routes for this step, with its possible partners and the sides from which they meet. A learned potential followed those, and proposed 3 routes. The meta-GGA r²SCAN took a single point at each one's top, and relaxed the ends of the lowest 2, with all atoms free in a fixed lattice. It ran a climbing-image nudged elastic band of five inner images on 2 of them, and the one with about the lowest top is given, with a preference for the named bonds and for low ends. The screened hybrid HSE06 then relaxed that route's ends and band again. The values in the double range-separated hybrid HISS are single points on HSE06's structures. A charge's periodic images are removed by this study's own solution of Komsa and Pasquarello's model for layered dielectrics. A band edge is the bulk's in the same functional, lined up by the potential in its layer. Every functional's start, top and end were solved with a search for lower electronic states. This is one step at one site of one model, and another mechanism can be lower. The energies have no vibrations, tunnelling or temperature.", "known_errors": "Against 10 measured activation energies of H₂'s reaction with dangling bonds and of the H's loss, with zero-point terms, HSE06 was 0.35 eV off on average (16% of their size). That missed our marks, but beat predicting no change between like cases. The others' mean misses were: HISS 0.36 eV (17%), r²SCAN 0.39 eV (18%). At the Si and Ge of a channel, its barriers counted from H₂ in the gas were on average 0.33 eV too low (21%), and its energies to free an H atom 0.48 eV too high (18%). Some of the measured barriers count from H₂ dissolved in the oxide, which could move that first error by 0.1 eV (6%) either way. Those are all in Si, SiGe, SiC or SiO₂, and no other material's, passivant's or step's energy was checked. In 162 cases drawn at random, a wider search from another seed found a top over 0.1 eV lower in r²SCAN for 11, by up to 1.05 eV (65% of its barrier). In 124 cases, VASP's r²SCAN barrier on the same structures differed by 0.01 eV on average (0.9%).", "conventions": "The reaction energy is the end's less the start's. Each is this route's own local minimum, with the reactants or the products side by side, and their lowest form can lie well under it. Atoms keep their numbers in the clean stack, but for added ones and the site's own H, which follow those, and z runs across the layers. Each near atom is given in one periodic image, so a bond may cross the cell's edge. An IAO charge is an atom's charge in our DFT code's intrinsic atomic orbitals. This thin cell's gap is wider than the bulk's, so it can hold a carrier on atoms that it would leave in a thick layer.", "bonds_in_HSE06": {"broken": ["In7–O185", "O111–H231"], "formed": ["O185–H231"]}, "barrier_eV": {"HSE06": 0.33, "HISS": 0.43, "r²SCAN": 0.28}, "reverse_barrier_eV": {"HSE06": 0.8, "HISS": 0.89, "r²SCAN": 0.77}, "reaction_energy_eV": {"HSE06": -0.47, "HISS": -0.46, "r²SCAN": -0.48}, "agreement_of_the_functionals": {"spread_of_the_barrier": "0.15 eV, or 45% of HSE06's barrier", "all_give_the_reaction_energy_one_sign": true}, "paths": {"HSE06": {"distance_along_it_angstrom": [0.0, 0.46, 0.92, 1.22, 1.57, 1.96, 2.27], "uncorrected_energy_eV": [0.0, 0.08, 0.33, 0.09, -0.21, -0.43, -0.47], "lengths_angstrom": {"In7–O185": [2.24, 2.33, 2.42, 2.45, 2.49, 2.55, 2.59], "O111–H231": [0.98, 0.99, 1.21, 1.54, 1.88, 2.24, 2.48], "O185–H231": [2.07, 1.74, 1.23, 1.02, 0.98, 0.97, 0.97]}}, "r²SCAN": {"distance_along_it_angstrom": [0.0, 0.42, 0.93, 1.25, 1.65, 2.03, 2.35], "uncorrected_energy_eV": [0.0, 0.05, 0.28, 0.06, -0.26, -0.45, -0.49], "lengths_angstrom": {"In7–O185": [2.25, 2.31, 2.41, 2.45, 2.49, 2.54, 2.56], "O111–H231": [0.98, 0.99, 1.21, 1.56, 1.95, 2.29, 2.52], "O185–H231": [2.05, 1.79, 1.24, 1.02, 0.98, 0.97, 0.97]}}}, "hydrogen's_vibrations_in_r²SCAN": {"moving_atoms_with_all_others_held": ["H231"], "harmonic_modes_per_cm": {"start": [851, 975, 3292], "top": ["916i", 1246, 1689], "end": [674, 847, 3558]}, "zero_point_energy_to_add_eV": {"barrier": {"H": -0.135, "D": -0.096}, "reverse_barrier": {"H": -0.133, "D": -0.094}, "reaction_energy": {"H": -0.002, "D": -0.002}}}, "rates": {"about": "Estimates as (kT/h) exp(−barrier/kT), with any zero-point term above, and with no entropy or tunnelling. They are for atoms that already lie as at that end, so the supply of a reactant isn't in them. A barrier under 0.15 eV has none, nor has a path with no top between its ends, or an end that is held or that lies over a dip. The isotope ratio is from the harmonic partition functions of the modes above. An error of 0.1 eV is a factor of 18 at 125 °C, and of 6 at 400 °C.", "forward at 125 °C": {"log10_per_second": {"HSE06": 10.5, "HISS": 9.2}, "spread_in_decades": 1.3, "rate_over_that_with_D_for_every_moving_H": 3.5}, "forward at 400 °C": {"log10_per_second": {"HSE06": 11.7, "HISS": 10.9}, "spread_in_decades": 0.8, "rate_over_that_with_D_for_every_moving_H": 2.3}, "reverse at 125 °C": {"log10_per_second": {"HSE06": 4.5, "HISS": 3.3, "r²SCAN": 4.9}, "spread_in_decades": 1.6, "rate_over_that_with_D_for_every_moving_H": 3.6}, "reverse at 400 °C": {"log10_per_second": {"HSE06": 8.2, "HISS": 7.5, "r²SCAN": 8.4}, "spread_in_decades": 0.9, "rate_over_that_with_D_for_every_moving_H": 2.3}}, "electrons_in_HSE06": {"gap of bixbyite In₂O₃, eV": 2.6, "start": {"iao_charges": {"H231": 0.41, "O111": -0.74, "O185": -0.88}}, "top": {"iao_charges": {"H231": 0.38, "O111": -0.83, "O185": -0.84}}, "end": {"iao_charges": {"H231": 0.4, "O111": -0.9, "O185": -0.74}}}, "ends_in_HSE06": {"start": [{"atom": "H231", "bonds_angstrom": {"O111": 0.984}}, {"atom": "O111", "bonds_angstrom": {"H231": 0.984, "Al124": 1.768, "Al123": 1.954, "Al154": 2.114}, "bond_angles_degrees": [86.2, 88.7, 89.6, 115.6, 121.6, 147.1]}, {"atom": "O185", "bonds_angstrom": {"Al154": 1.765, "In2": 2.107, "In7": 2.245}, "bond_angles_degrees": [96.4, 124.0, 130.9]}], "end": [{"atom": "H231", "bonds_angstrom": {"O185": 0.968}}, {"atom": "O111", "bonds_angstrom": {"Al124": 1.721, "Al123": 1.844, "Al154": 1.85}, "bond_angles_degrees": [93.2, 117.7, 148.4]}, {"atom": "O185", "bonds_angstrom": {"H231": 0.968, "Al154": 1.85, "In2": 2.164}, "bond_angles_degrees": [99.4, 106.8, 119.7]}]}, "near_atoms_in_HSE06_angstrom": {"start": {"H231": [-0.05, -0.35, -0.57], "O111": [-0.82, 0.13, -0.95], "O185": [0.4, 0.47, 1.28], "Al154": [-0.24, 1.76, 0.26], "O167": [-0.24, -2.1, -0.11], "Al123": [-1.77, -1.58, -1.06], "In7": [-0.8, -1.3, 1.97], "O214": [0.61, 2.02, -1.4], "Al124": [-0.49, 1.1, -2.39], "O207": [-2.56, -1.04, 0.72], "O186": [1.73, -1.3, -2.02], "Al149": [1.39, -2.71, -0.61], "O177": [-1.9, 2.19, 1.01], "In2": [1.82, 1.65, 2.29], "O211": [0.75, 3.17, 0.91], "O228": [-1.09, -1.83, -2.77], "O192": [2.6, -2.33, 0.76], "Al155": [0.54, -1.38, -3.34], "O189": [-3.31, -0.54, -1.59], "O209": [-1.99, 1.94, -2.55], "O96": [-1.73, 0.09, 3.43], "O105": [2.85, 0.03, 3.16], "Al145": [-3.51, 1.12, -2.14], "O93": [0.19, 2.45, 3.56]}, "top, those over 0.1 Å from the start": {"H231": [0.0, 0.0, 0.0], "O185": [0.38, 0.44, 1.09], "Al154": [-0.29, 1.88, 0.19], "O167": [-0.29, -2.22, -0.1], "In7": [-0.89, -1.42, 1.98]}, "end, those over 0.1 Å from the start": {"H231": [0.87, -0.24, 0.61], "O111": [-0.99, 0.34, -0.92], "O185": [0.52, 0.44, 1.2], "Al154": [-0.3, 1.71, 0.12], "O167": [-0.21, -2.02, -0.02], "Al123": [-1.68, -1.37, -1.0], "In7": [-0.95, -1.53, 2.01], "O209": [-2.0, 2.0, -2.69]}}, "other_routes_in_r²SCAN": ["Its top lies 0.07 eV over the given one's."], "run_times": ["r²SCAN relaxation in our DFT code (230 atoms): 73 s on 16 vCPUs (AMD EPYC).", "r²SCAN single point with a search for lower states in our DFT code, 4 runs (230 to 231 atoms): 100 to 153 s each on 16 vCPUs (AMD EPYC, Intel Xeon).", "sketches of the reaction's routes from a model of springs: 4 s on 2 vCPUs (AMD EPYC).", "searches for saddles and their ends with a learned potential, and not DFT (231 atoms): 13 s on one shared H100.", "r²SCAN single point in our DFT code, 3 runs (231 atoms): 34 to 68 s each on 16 vCPUs (AMD EPYC, Intel Xeon).", "r²SCAN relaxation of a reaction's end in our DFT code, 4 runs (231 atoms): 60 to 223 s each on 16 vCPUs (AMD EPYC, Intel Xeon).", "r²SCAN elastic band in our DFT code, 2 runs (231 atoms): 582 to 721 s each on 16 vCPUs (Intel Xeon).", "HSE06 relaxation in our DFT code (230 atoms): 186 s on 16 vCPUs (AMD EPYC).", "HSE06 single point with a search for lower states in our DFT code (230 atoms): 371 s on 32 vCPUs (AMD EPYC).", "HSE06 relaxation of a reaction's end in our DFT code, 2 runs (231 atoms): 15 to 24 s each on one H200.", "HSE06 elastic band in our DFT code (231 atoms): 61 s on one H200.", "HSE06 single point with a search for lower states in our DFT code, 3 runs (231 atoms): 28 to 33 s each on one H200.", "HISS single point with a search for lower states in our DFT code, 3 runs (231 atoms): 44 to 54 s each on one H200.", "HISS single point with a search for lower states in our DFT code (230 atoms): 462 s on 32 vCPUs (AMD EPYC).", "r²SCAN displacements of hydrogen in our DFT code, 3 runs (231 atoms): 110 to 145 s each on 16 vCPUs (AMD EPYC, Intel Xeon)."]}